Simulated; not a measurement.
{"formula": "Ga4SnS7", "space_group": "Pc", "property": "the gap and the moments in a hybrid functional", "method": {"name": "a hybrid functional, starting from the crystal as relaxed in r²SCAN", "program": "dft", "settings": {"hybrid": "PBE0"}, "run_in": "PBE0", "as_run": ["The DFT code calculated the crystal as relaxed in r²SCAN, with no atom moved, in PBE0, which has 25% exact exchange at every range, with the rest of exchange and correlation from PBE."], "in_general": "Bands and any moments are made self-consistent in the hybrid from the ground state's magnetic order, with atoms held and without spin–orbit coupling. The less a crystal screens, the more exact exchange it needs. In our tests against 125 nonmagnetic solids' measured gaps, HSE06 was mostly nearer where PBE0 gave under 5 eV, which averaged 0.5 too wide. PBE0 was nearer above. Beyond 6.5 eV both fell short. The DFT code gives the levels and the moments, and our own scripts find the band edges among them."}, "notes": ["The DFT code calculated the crystal as relaxed in r²SCAN, with no atom moved, in PBE0, which has 25% exact exchange at every range, with the rest of exchange and correlation from PBE."], "values": {"band_gap_by_PBE0_in_eV": 3.93}, "structure": {"cell": {"a": 7.31, "b": 6.42, "c": 12.515, "beta": 106.36}, "sites": [["Ga", "2a", 0, 0.0605, 0], ["Ga", "2a", 0.2491, 0.4251, 0.508], ["Ga", "2a", 0.3703, 0.2469, 0.2424], ["Ga", "2a", 0.5044, 0.0726, 0.0022], ["Sn", "2a", 0.8489, 0.3677, 0.1984], ["S", "2a", 0.0916, 0.0642, 0.1915], ["S", "2a", 0.2163, 0.2435, 0.9294], ["S", "2a", 0.3629, 0.4198, 0.6924], ["S", "2a", 0.4771, 0.2628, 0.4367], ["S", "2a", 0.6029, 0.0608, 0.1935], ["S", "2a", 0.7325, 0.2586, 0.9565], ["S", "2a", 0.9626, 0.2702, 0.4358]], "relaxed_in": "r²SCAN", "starting_structure": "a measured one from the Crystallography Open Database"}, "notes_on_the_results": {"notes": ["Band gap (PBE0): 3.93 eV, indirect, from the zone-boundary point k = (0.5, 0, 0) to Γ. The least direct gap is 4.14 eV, at Γ. r²SCAN's own gap is 2.70 eV, and its least direct gap is 2.91 eV. Here k is in the reciprocal axes of the conventional cell."]}, "run_times": {"this_calculation": ["PBE0 single point with band energies (24 atoms, 24 k-points, bands at 4 k-points): 56 s on 32 vCPUs (AMD EPYC)."]}}